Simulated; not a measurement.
{"formula": "Zn", "space_group": "P6_3/mmc", "property": "relaxed structure and ground state", "method": {"name": "rev-vdW-DF2", "program": "VASP 6.6.1", "in_general": "The crystal is relaxed with density functional theory in VASP, a plane-wave PAW code, using rev-vdW-DF2, a nonlocal van der Waals functional, with spin. DFT starts from a learned potential's guess (PET-MAD or PET-OMat) where that lies near the starting structure, and from the starting structure too where the guess goes far. A few collinear magnetic orders are tried wherever a moment survives, and the relaxation keeps the starting symmetry unless such an order lowers it. All this is at 0 K, for perfectly ordered crystals, without zero-point energy, spin–orbit coupling or a Hubbard U. VASP gives the energies, forces and stresses, and our own optimiser moves the atoms and the cell, with the stress corrected for the finite cutoff."}, "values": {"volume_Å3_per_atom": 15.15, "density_g_per_cm3": 7.17, "formation_energy_eV_per_atom": 0.0, "band_gap_eV": 0.0, "magnetic_order": "none"}, "structure": {"cell": {"a": 2.597, "c": 5.186}, "sites": [["Zn", "2c", "1/3", "2/3", 0.25]], "relaxed_in": "rev-vdW-DF2", "starting_structure": "a measured one from the Crystallography Open Database", "before_relaxation": {"space_group": "P6_3/mmc", "cell": {"a": 2.665, "c": 4.947}, "sites": [["Zn", "2c", "1/3", "2/3", 0.25]]}}, "measured": ["Measured at an unlisted temperature: a = 2.665 Å and c = 4.947 Å (Wyckoff, Crystal Structures, volume 1, 1963; COD 9008522). The relaxed volume is 0.5% smaller."], "notes_on_the_results": {"notes": ["Relaxed Zn: space group P6_3/mmc, 2 atoms in the primitive cell, 15.15 Å³ per atom, 7.17 g/cm³", "Neighbours: Zn has 12 Zn (6 at 2.60 and 6 at 3.00 Å) [anticuboctahedron].", "DFT ends in this structure both from the starting structure and from a learned potential's guess.", "Formation energy: 0.000 eV per atom, from hcp Zn (space group P6_3/mmc).", "Magnetism: no moments. No lower state came from starting with parallel spins.", "Band gap (rev-vdW-DF2): none, so it is a metal. The density of states at the Fermi level, averaged over about 0.1 eV, is 0.19 per eV per atom."]}, "run_times": {"this_calculation": ["VASP, rev-vdW-DF2 single point, 4 runs (2 atoms, light settings): from 9 s (1,800 k-points) to 15 s (1,800 k-points, spin-polarised) on 16 vCPUs, summing to 46 s.", "The learned potential PET-OMat, finite-difference Hessian to precondition DFT's relaxation, 7 runs (2 atoms): 8 to 10 s each on 4 vCPUs (AMD EPYC), summing to 61 s.", "VASP, rev-vdW-DF2 relaxation, 7 runs (2 atoms): from 33 s (847 k-points, 5 steps) to 2.2 min (2,025 k-points, 8 steps) on 16 vCPUs, summing to 9.5 min.", "VASP, rev-vdW-DF2 single point with band energies (2 atoms, 1,800 k-points, bands at 272 k-points): 21 s on 16 vCPUs (AMD EPYC).", "Together these used 2.9 vCPU-hours."]}}